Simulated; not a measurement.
{"subject": "Segregation of As in place of Si to the coincidence interface of Si-terminated CoSi2(111) with N-terminated WC-type TaN(0001)", "series": ["Guests in place of Si at the coincidence interface of Si-terminated CoSi2(111) with N-terminated WC-type TaN(0001), in which the guest changes", "As in place of Si at the interfaces of CoSi2 (fluorite), in which the other material or the faces that meet changes"], "method": "Plane-wave PAW r²SCAN, at a cutoff of 510 eV, with no spin–orbit coupling, zero-point energy or entropy. The periodic cell has 189 sites and one guest for every 0.86 nm² of the interface, 9.9 Å from its images. Its size is fixed, and its second interface, whose atoms are held, is 15.2 Å away across the CoSi2. The learned potential PET-MAD proposed forms at the interface from 83 starts. r²SCAN relaxed 7 of those forms, mostly the likeliest to be lowest. The perfect crystal, in a cell of 96 sites, was searched likewise. Throughout, the perfect crystal included, the guest replaces one Si atom. It may prefer another sort of site, which isn't compared here. A guest beside a vacancy wasn't tried, and a large one may lie lower there. Nor was it tried on the sites of the TaN or inside that, where it may lie lower. Relaxations ran to 0.015 eV/Å, looser than the program's default, on 4 k-points with a Gaussian smearing of 0.25 eV. Each energy is a single point on 28 k-points, at a smearing of 0.15 eV, with a search for lower electronic states, extrapolated to no smearing. In those the program solves a few k-points and interpolates to the rest, which isn't its default, and the search's trials take a coarser mesh. The other cells' meshes are about as dense. The other methods are such single points on r²SCAN's lowest structures, scaled to their own volume of CoSi2: PBEsol (480 eV, lengths × 0.9993) and RPBE (480 eV, lengths × 1.0144). Neighbours are an element's atoms up to 1.25 times as far as its nearest. A segregation energy is a form's energy less that of the guest's lowest form in the perfect crystal, so a negative one means that the interface binds it. Whether the guest would dissolve or precipitate isn't tested.", "known_errors": "In our tests on 6 cases at interfaces, twice the area moved the lowest segregation energy by 0.04 eV on average (8% of the mean size, and at most 0.11 eV), and the change in the work of separation by 0.07 eV on average (8% of the mean size, and at most 0.18 eV). Harder searches on other potentials found a form over 0.05 eV lower, in the bulk or at the interface, in none of 20 random cases, and on the faces in 4 of 20. None of those tests had a compound wire or SiO2. ", "lab_check": "Too few measurements could be compared to pass or fail our segregation energies at interfaces. Against the only one, a loosely measured enthalpy at Al's interface with Al₂O₃, r²SCAN bound the guest too weakly, by 57% of the measured size.", "clean_interface": {"method": "r²SCAN", "surface_cells_of_wire_and_partner": [7, 12], "angle_between_their_shortest_lattice_vectors_deg": 10.9, "wire_strain_percent": 0, "partner_principal_strains_percent": [-2.2, -2.2], "wire_thickness_A": 15.2, "partner_thickness_A": 9.9, "wire_atoms_in_a_full_layer": 21, "wire_atoms_added_at_the_interface": 0, "wires_outer_layers": [{"atoms": 21, "spacing_from_the_partners_first_layer_A": 2.14}], "pairs_across_the_interface": {"Co-N": {"shortest_A": 2.03, "within_2.36_A": {"pairs_per_nm2": 7.0, "mean_A": 2.12}}, "Co-Ta": {"shortest_A": 3.08, "within_3.55_A": {"pairs_per_nm2": 3.5, "mean_A": 3.29}}, "Si-N": {"shortest_A": 1.7, "within_2.18_A": {"pairs_per_nm2": 14.0, "mean_A": 1.8}}, "Si-Ta": {"shortest_A": 2.53, "within_3.37_A": {"pairs_per_nm2": 12.8, "mean_A": 3.0}}}, "a_layer_of_the_wire": "It has 3 planes, over which its values are means. The outermost plane is 1.38 Å from the partner's first layer.", "work_of_parting_one_layer_within_the_wire_J_m2": 3.07, "found_by": "learned potentials' searches over translations and the number of the wire's formula units, with the lowest forms relaxed in r²SCAN. The orientation and termination were chosen, and the interface was kept sharp."}, "in_the_perfect_crystal": [{"form": "in place of Si", "r²SCAN": {"site_without_the_guest": {"neighbours": "4 Co at a mean 2.30 Å and 6 Si at a mean 2.66 Å", "Voronoi_volume_A3": 13.5}, "guest_to_neighbours_A": {"Co": [2.3, 2.3, 2.3, 2.31], "Si": [2.71, 2.71, 2.72, 2.72, 2.72, 2.72]}, "guest_Voronoi_volume_A3": 14.0, "largest_move_of_the_host_A": 0.06, "guest_Bader_charge_e": -0.2}}], "at_the_interface": [{"form": "in place of Si, 2.0 Å from the plane", "such_places_per_nm2": 1.17, "r²SCAN": {"site_without_the_guest": {"neighbours": "4 Co at a mean 2.29 Å, 5 Si at a mean 2.69 Å and 3 N at a mean 3.25 Å", "Voronoi_volume_A3": 13.3}, "guest_to_neighbours_A": {"Co": [2.24, 2.31, 2.35, 2.38], "Si": [2.59, 2.71, 2.73, 2.87, 2.94], "N": [3.01, 3.34, 3.38]}, "guest_Voronoi_volume_A3": 13.9, "largest_move_of_the_host_A": 0.08, "guest_Bader_charge_e": -0.25, "segregation_energy_eV": -0.34}}, {"form": "in place of Si, 2.1 Å from the plane (the roomiest site)", "such_places_per_nm2": 1.17, "r²SCAN": {"site_without_the_guest": {"neighbours": "4 Co at a mean 2.36 Å, 6 Si at a mean 2.74 Å and 3 N at a mean 3.32 Å", "Voronoi_volume_A3": 13.8}, "guest_to_neighbours_A": {"Co": [2.35, 2.37, 2.38, 2.46], "Si": [2.66, 2.68, 2.79, 2.8, 2.86, 3.09], "N": [2.88, 3.38, 3.59]}, "guest_Voronoi_volume_A3": 14.6, "largest_move_of_the_host_A": 0.12, "guest_Bader_charge_e": -0.26, "segregation_energy_eV": -0.27}}, {"form": "in place of Si, 2.1 Å from the plane", "such_places_per_nm2": 1.17, "r²SCAN": {"site_without_the_guest": {"neighbours": "4 Co at a mean 2.36 Å, 5 Si at a mean 2.60 Å and 4 N at a mean 3.46 Å", "Voronoi_volume_A3": 13.2}, "guest_to_neighbours_A": {"Co": [2.32, 2.35, 2.43, 2.55], "Si": [2.49, 2.64, 2.67, 2.7, 2.86], "N": [3.03, 3.36, 3.69, 3.75]}, "guest_Voronoi_volume_A3": 14.2, "largest_move_of_the_host_A": 0.12, "guest_Bader_charge_e": -0.32, "segregation_energy_eV": -0.05}}, {"form": "in place of Si, 2.3 Å from the plane", "such_places_per_nm2": 1.17, "r²SCAN": {"site_without_the_guest": {"neighbours": "4 Co at a mean 2.32 Å, 6 Si at a mean 2.66 Å and 1 N at a mean 3.02 Å", "Voronoi_volume_A3": 13.2}, "guest_to_neighbours_A": {"Co": [2.32, 2.32, 2.33, 2.36], "Si": [2.58, 2.66, 2.75, 2.77, 2.79, 2.82], "N": [2.99]}, "guest_Voronoi_volume_A3": 13.8, "largest_move_of_the_host_A": 0.12, "guest_Bader_charge_e": -0.22, "segregation_energy_eV": 0.02}}, {"form": "in place of Si, 2.3 Å from the plane", "such_places_per_nm2": 1.17, "r²SCAN": {"site_without_the_guest": {"neighbours": "4 Co at a mean 2.26 Å and 6 Si at a mean 2.70 Å", "Voronoi_volume_A3": 13.2}, "guest_to_neighbours_A": {"Co": [2.27, 2.28, 2.28, 2.28], "Si": [2.58, 2.65, 2.71, 2.74, 2.75, 3.0]}, "guest_Voronoi_volume_A3": 13.7, "largest_move_of_the_host_A": 0.08, "guest_Bader_charge_e": -0.18, "segregation_energy_eV": 0.03}}, {"form": "in place of Si, 3.6 Å from the plane", "such_places_per_nm2": 1.17, "r²SCAN": {"site_without_the_guest": {"neighbours": "4 Co at a mean 2.37 Å and 6 Si at a mean 2.65 Å", "Voronoi_volume_A3": 13.7}, "guest_to_neighbours_A": {"Co": [2.31, 2.32, 2.32, 2.53], "Si": [2.59, 2.6, 2.65, 2.83, 2.85, 2.86]}, "guest_Voronoi_volume_A3": 14.4, "largest_move_of_the_host_A": 0.09, "guest_Bader_charge_e": -0.24, "segregation_energy_eV": 0.11}}, {"form": "in place of Si, 0.9 Å from the plane (the tightest site)", "such_places_per_nm2": 1.17, "r²SCAN": {"site_without_the_guest": {"neighbours": "3 N at a mean 1.81 Å and 2 Co at a mean 2.28 Å", "Voronoi_volume_A3": 9.5}, "guest_off_that_site_A": 1.17, "guest_to_neighbours_A": {"N": [1.81], "Co": [2.28, 2.29, 2.3], "Si": [2.43, 2.62, 2.96]}, "guest_Voronoi_volume_A3": 11.9, "largest_move_of_the_host_A": 0.79, "guest_Bader_charge_e": 0.29, "segregation_energy_eV": 0.73}}], "lowest_form": {"segregation_energy_eV": {"r²SCAN": -0.34, "PBEsol": -0.3, "RPBE": -0.33}, "agreement": "The methods agree on the sign. In r²SCAN, PBEsol and RPBE the interface binds the guest. They span 0.04 eV, or 12% of the largest."}, "cohesion": {"method": "The cell is parted between its two materials by 13 Å of vacuum, with a dipole correction, and relaxed. The change in the work of separation is the guest's energy on the faces less that in its lowest form at the interface (Rice and Wang's measure), so a positive one strengthens it and a negative one embrittles it. This is ideal brittle parting, with no plasticity, and it matters only as far as the guest gathers there. r²SCAN relaxed 2 of the potential's forms on the faces. The two materials stay joined at the cell's second interface.", "lab_check": "This sort missed its lab check, of the sign of a guest's effect on adhesion. With the guest in the lowest form that counted on either face, r²SCAN (in some cases r²SCAN+rVV10) had the right sign in 12 of 13 cases where it lowers a measured adhesion, and in 6 of 11 where it raises one (3 of 11 before we found values on oxides' faces unsound, and stopped counting them). With the guest kept on the wire's face those were 9 of 13 and 9 of 11. Most of the measurements are loose, and a bare face can be far more reactive than a real one.", "doubts": ["Some of these results are doubtful; see the notes after them."], "with_the_guest_on_the_face_of_the_wire": {"form": "in place of Si, 0.2 Å beyond the outermost plane of the face of CoSi2", "r²SCAN": {"site_without_the_guest": {"neighbours": "3 Co at a mean 2.27 Å and 3 Si at a mean 2.59 Å"}, "guest_to_neighbours_A": {"Co": [2.33, 2.33, 2.33], "Si": [2.74, 2.75, 2.75]}, "largest_move_of_the_host_A": 0.04, "guest_Bader_charge_e": -0.15, "change_in_work_function_eV": -0.07, "segregation_energy_eV": -1.47}, "change_in_work_of_separation_eV_per_guest": {"r²SCAN": -1.13, "PBEsol": -1.07, "RPBE": -1.07}, "at_this_coverage": {"r²SCAN": {"J_m2": -0.21, "percent_of_the_clean_work": -6.7}}, "agreement": "The methods agree on the sign. In r²SCAN, PBEsol and RPBE it lowers the work of this parting, which may not be the easiest. They span 0.06 eV, or 5% of the largest."}, "with_the_guest_on_the_face_of_the_other_material": "No form there counted, so there's no value, though that parting may be the easier one.", "notes_on_the_results": {"doubts": ["The clean CoSi2 parts more easily within itself, so this isn't where the joint would break, and its own atoms may also gain by staying on the other face.", "So its faces are metastable, and the value of a guest that disturbs them is unsure by up to about 1.6 eV."]}}, "structure": {"about": "The lowest form at the interface, relaxed in r²SCAN, in Å, from the guest outwards. The interface is normal to z.", "cell": [[9.396, 3.255, 0.0], [-7.517, 6.51, 0.0], [-0.775, 0.227, 25.058]], "atoms": "As 0.00 0.00 0.00; Co -0.15 2.23 0.12; Co -2.02 -0.92 0.67; Co -0.03 0.38 -2.31; Co 2.00 -0.80 1.00; Si 1.90 -0.72 -1.61; Si -1.98 -0.74 -1.69; Si 1.50 1.52 1.70; Si -2.23 1.46 1.06; Si -0.43 -2.27 1.81; N 0.21 0.99 2.84; Si 1.59 -2.84 -0.11; Si -0.03 2.65 -2.01; N 1.00 -1.75 2.66; N -1.67 -1.27 2.65; Si -2.02 -2.95 -0.31; Si -0.03 -1.77 -3.25; Si 3.70 0.34 -0.09; Si -3.87 0.14 -0.14; N 2.77 0.39 2.70; Si 1.77 3.50 -0.23; Si 1.85 1.46 -3.27; N -2.60 1.49 2.74; Si -1.88 1.42 -3.32; Si -1.98 3.54 -0.45; Ta -0.16 -0.65 4.07; Co 1.82 -2.86 -2.37; Co -0.35 -4.15 0.65; Co -1.92 -2.85 -2.53; Si -0.10 -4.00 -1.69; Si -0.28 4.19 1.17; Co 3.69 0.40 -2.39; Si 3.78 -2.18 1.08; N 2.01 2.95 2.74; Co -3.84 0.43 -2.39; Si -3.86 -1.95 1.46; Ta -1.08 2.05 4.04; Co -3.99 2.42 -0.09; N -0.74 3.70 2.75; N -0.73 -3.86 2.65; Si 3.67 2.54 -1.61; Si -0.02 0.40 -4.74; Ta 1.72 1.46 4.20; Co 1.89 3.65 -2.52; Ta 2.62 -1.25 4.00; Co -1.87 3.70 -2.72; Ta -2.97 -0.17 3.99; Si -3.70 2.65 -2.18; Si 3.69 -1.70 -3.33; Si -3.83 -1.75 -3.24; N -4.57 -0.80 2.64; N 3.91 -2.36 2.77; Ta -2.06 -2.87 4.01; Ta 0.81 -3.42 4.06; N 0.14 0.94 5.58; Co 5.60 -0.84 0.55; Co -0.01 -1.75 -5.54; Si 1.85 -2.84 -4.76; Co -5.76 -0.65 0.87; Ta 0.83 4.22 4.01; N 1.09 -1.77 5.52; N -1.74 -1.23 5.50; Si 5.59 -0.71 -1.76; Si -1.91 -2.84 -4.83; Co 1.83 1.49 -5.54; Si -5.72 1.59 1.13; Si 3.71 0.41 -4.77; Co -1.90 1.47 -5.59; Ta 4.48 0.89 4.02; Si -3.80 0.42 -4.77; Ta -3.91 2.54 4.03; N -2.66 1.46 5.50; N 2.97 0.36 5.55; N 5.77 -0.09 2.59; Si 1.87 3.68 -4.84; Si -1.88 3.68 -4.96; N -5.48 1.98 2.78; Si -1.90 -0.70 -6.31; Si 1.85 -0.67 -6.34; N -0.78 3.66 5.49; N 2.05 3.11 5.54; Si -5.70 1.50 -3.32; N -0.78 -3.95 5.50; Si -0.02 2.58 -6.39; Co -3.81 -1.75 -5.52; Co 3.72 -1.77 -5.60; Ta 5.48 -1.76 4.00; Ta -0.17 -0.69 6.97; Ta -5.79 0.33 4.01; N 3.91 -2.33 5.49; N -4.55 -0.72 5.50; Ta -1.11 2.02 6.96; Ta 1.72 1.47 7.00; Si 0.00 -3.90 -6.40; Ta 2.66 -1.25 6.94; Ta -2.98 -0.15 6.94; Si 3.71 2.58 -6.29; Ta -2.04 -2.86 6.92; Ta 0.78 -3.42 6.94; Si -3.77 2.58 -6.42; N 5.78 -0.15 5.49; N -5.48 1.99 5.51; Si 0.02 -1.75 -7.86; Co -5.65 1.53 -5.60; Ta 0.78 4.19 6.93; Si 1.82 1.50 -7.84; Si -1.86 1.52 -7.88; Ta 4.54 0.92 6.95; Ta -3.92 2.55 6.95; Si 7.55 -1.72 -3.37; N 0.15 0.94 8.42; Si 5.61 -0.67 -6.34; N -1.72 -1.22 8.37; N 1.08 -1.79 8.39; Co -1.87 -0.70 -8.61; Si -3.78 -1.80 -7.81; Co 1.89 -0.66 -8.64; Si 3.74 -1.78 -7.88; N 2.99 0.38 8.39; N -2.67 1.48 8.41; Ta 5.47 -1.79 6.92; Ta -5.79 0.38 6.96; Co 0.00 2.62 -8.73; N -0.80 3.65 8.36; N 2.04 3.09 8.38; N -0.78 -3.95 8.33; Si 0.01 0.44 -9.40; N 3.91 -2.34 8.37; Co -0.02 -3.88 -8.75; Co 7.53 -1.74 -5.65; N -4.54 -0.71 8.40; Co 3.69 2.58 -8.57; Si -3.79 0.34 -9.05; Si -5.68 1.55 -7.88; Ta -0.12 -0.67 9.89; Co -3.75 2.58 -8.81; Si -1.93 -2.85 -9.46; Si 1.85 -2.78 -9.52; Si 3.74 0.46 -9.42; Ta 1.73 1.44 9.89; N 5.79 -0.16 8.36; Ta -1.10 2.06 9.90; N -5.50 2.00 8.40; Ta 2.66 -1.25 9.81; Co 5.60 -0.68 -8.64; Ta -2.97 -0.15 9.88; Si 1.88 3.71 -9.48; Ta -2.02 -2.84 9.77; Si -1.84 3.69 -9.52; Ta 0.75 -3.42 9.87; Ta 0.79 4.15 9.78; Ta 4.57 0.88 9.89; Ta -3.96 2.55 9.89; Si -1.84 -0.63 -10.87; Si 7.51 -1.73 -7.93; Si 1.94 -0.52 -10.88; N -1.68 -1.25 11.11; N 0.15 0.99 11.29; Si 0.05 2.72 -11.03; Ta 5.44 -1.77 9.83; N 1.16 -1.80 11.22; Ta -5.82 0.34 9.89; N -2.68 1.49 11.15; N 3.00 0.30 11.26; Co 0.10 0.46 -11.67; Si -0.04 -3.83 -11.04; Co -3.69 0.68 -11.16; N -0.87 -3.99 11.05; N -0.80 3.76 11.16; N 1.92 3.08 11.24; Si -3.77 2.93 -11.05; N -4.53 -0.73 11.14; N 3.90 -2.29 11.24; Si 5.52 -0.68 -10.85; Si -5.60 -0.62 -10.85; Co 1.77 -2.57 -11.90; Co -2.16 -2.91 -11.78; Co 3.81 0.49 -11.81; Si -1.89 1.52 -12.22; Si -0.27 -1.66 -12.37; Co 2.07 3.75 -11.77; N -5.56 1.95 11.15; Si 1.19 1.87 12.47; N 5.94 -0.16 11.21; Si 2.82 -1.33 12.32; Si -3.76 -1.33 -12.26; Co 5.62 -2.68 -11.96; Si -5.40 1.63 -12.30; Si 7.15 -1.26 12.03"}, "run_times": ["relaxations with the learned potential PET-MAD, which propose the guest's sites, 3 runs (96 to 189 atoms): 84 to 679 s each on 16 vCPUs (AMD EPYC).", "r²SCAN relaxation, 12 runs (96 to 189 atoms): 70 to 969 s each on 8 vCPUs (AMD EPYC, Intel Xeon).", "r²SCAN single point, with a search for lower electronic states, in the DFT code, 2 runs (96 atoms): 477 to 1,445 s each on 8 vCPUs (AMD EPYC, Intel Xeon).", "PBEsol stresses of the perfect crystal, for its lattice, in the DFT code (3 atoms): 6 s on 16 vCPUs (AMD EPYC).", "PBEsol single point, with a search for lower electronic states, in the DFT code, 2 runs (96 atoms): 275 to 364 s each on 8 vCPUs (AMD EPYC, AMD EPYC 9755).", "RPBE stresses of the perfect crystal, for its lattice, in the DFT code (3 atoms): 6 s on 16 vCPUs (AMD EPYC).", "RPBE single point, with a search for lower electronic states, in the DFT code, 2 runs (96 atoms): 225 to 245 s each on 8 vCPUs (AMD EPYC).", "r²SCAN single point, with a search for lower electronic states, in the DFT code, 8 runs (189 atoms): 1,332 to 3,748 s each on 16 vCPUs (Intel Xeon).", "PBEsol single point, with a search for lower electronic states, in the DFT code, 3 runs (189 atoms): 35 to 55 s each on one H100.", "PBEsol single point, with a search for lower electronic states, in the DFT code, 2 runs (189 atoms): 30 to 63 s each on one H200.", "RPBE single point, with a search for lower electronic states, in the DFT code, 3 runs (189 atoms): 30 to 107 s each on one H100.", "RPBE single point, with a search for lower electronic states, in the DFT code, 2 runs (189 atoms): 41 to 115 s each on one H200.", "r²SCAN relaxation (189 atoms): 17 s on one H200.", "r²SCAN relaxation, 3 runs (189 atoms): 15 to 19 s each on one H100.", "r²SCAN single point, with a search for lower electronic states, in the DFT code (189 atoms): 285 s on one H200.", "r²SCAN single point, with a search for lower electronic states, in the DFT code, 2 runs (189 atoms): 278 to 286 s each on one H100."]}